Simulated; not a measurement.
{"formula": "CaZnSn", "space_group": "Pnma", "property": "electric field gradients and quadrupole couplings", "method": {"name": "r²SCAN", "program": "dft", "known_error": "In our tests on 74 crystals, 83 quadrupole couplings of various elements lay typically 10% from the measured ones, and within 25% four times in five, though small ones can be far off."}, "notes": ["The gradients are for atoms at rest. Vzz is the tensor's principal value of largest size. A coupling is the size of eQVzz/h, for the isotope's tabulated quadrupole moment Q (Stone, IAEA, INDC(NDS)-0833, 2021).", "Spin–orbit coupling is left out, which can move the gradients at and beside Sn. In our tests it moved some heavy elements' by next to nothing, and Bi's in Bi₂Se₃ by over half."], "caution": "Some of these results are doubtful; see the notes after them.", "structure": {"cell": {"a": 7.678, "b": 4.647, "c": 7.988}, "sites": [["Ca", "4c", 0.0017, 0.25, 0.2101], ["Zn", "4c", 0.3256, 0.25, 0.9166], ["Sn", "4c", 0.2142, 0.25, 0.5908]], "relaxed_in": "r²SCAN", "starting_structure": "a calculated one from the Open Quantum Materials Database"}, "values": {"sites": {"Ca": {"Vzz_1e21_V_per_m2": 0.34, "asymmetry": 0.67, "isotope": "43Ca", "quadrupole_coupling_size_MHz": 0.336, "highest_NQR_line_MHz": 0.069}, "Zn": {"Vzz_1e21_V_per_m2": 2.95, "asymmetry": 0.17, "Vzz_axis": "towards a neighbouring Sn", "isotope": "67Zn", "quadrupole_coupling_size_MHz": 8.69, "highest_NQR_line_MHz": 2.59}, "Sn": {"Vzz_1e21_V_per_m2": -4.8, "asymmetry": 0.82}}}, "ground_state": {"method": "r²SCAN", "program": "dft", "energy_above_hull_meV_per_atom": 23, "magnetic_order": "none"}, "notes_on_the_results": {"notes": ["At Ca and Sn, a coarser mesh of k-points may change the gradient by up to a quarter, or by 0.04 × 10²¹ V/m² where it is small.", "Where the asymmetry is near 1, Vzz's sign and axis say little.", "The remaining notes are on the crystal's structure and ground state.", "The crystal lies 23 meV per atom above another structure of this formula, a measured one (COD 1527393) in space group P6_3mc."]}, "run_times": {"this_property": ["r²SCAN single point with electric field gradients, 2 runs (12 atoms): 15 s (320 k-points) and 30 s (648 k-points) on 16 vCPUs (Intel Xeon)."]}}